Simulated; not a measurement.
{"formula": "Cs3Pd2Br7", "space_group": "I4/mmm", "property": "relaxed structure and formation energy", "method": {"name": "r²SCAN+rVV10", "program": "dft"}, "notes": ["A learned potential took the relaxation's first steps, and DFT finished it. No distortion of lower symmetry was looked for, except any that an order of spins or orbitals brings, so the crystal may be unstable against one.", "The hull is built from a list of measured and predicted phases of these elements, in the same method. Most of those were relaxed by a learned potential and then loosely by DFT, which in a few left the potential's cell as it was.", "In our tests the cohesive energies of 22 transition metals missed by 0.4 eV per atom on average, and a compound carries its elements' errors in proportion.", "A label such as Cs1 counts that element's sites, in the structure's order.", "The formation energy is relative to bcc Cs, fcc Pd (ferromagnetic in r²SCAN+rVV10, unlike the real metal; the moments lower that metal by about 10 meV per Pd atom) and solid Br₂.", "Our list of phases has no other structure of this formula, so none was compared.", "Its gap is called direct or indirect in the zone of the magnetic cell, which is twice as large as the crystal's primitive cell and folds its bands.", "Without a U, the gap in r²SCAN+rVV10 of a compound with moments on an open d shell can be several times too narrow.", "r²SCAN+rVV10 can choose the wrong magnetic order, or give one to a crystal that really has none."], "values": {"formation_energy_eV_per_atom": -1.271, "energy_above_hull_meV_per_atom": 2, "cohesive_energy_eV_per_atom": 3.07, "band_gap_eV": 0.32, "gap_is_direct": false, "least_direct_gap_eV": 0.7, "density_g_per_cm3": 5.04, "volume_Å3_per_atom": 32.18, "magnetic_order": "antiferromagnetic", "kind_of_order_is_decided_in_this_method": true, "net_moment_μB_per_formula_unit": 0.0, "dimensions_of_bonding": 3, "is_polar": false, "nearest_neighbours_Å": {"Pd–Br": 2.62, "Cs–Br": 3.6}, "neighbours": {"Cs1": "12 Br (8 at 3.69 and 4 at 3.73 Å) [CsBr₁₂ cuboctahedron]", "Cs2": "9 Br (1 at 3.60, 4 at 3.61 and 4 at 3.73 Å)", "Pd": "6 Br (2 at 2.62 and 4 at 2.64 Å) [PdBr₆ octahedron]", "Br1": "2 Pd at 2.62 Å (180° apart) and 4 Cs at 3.73 Å", "Br2": "1 Pd at 2.62 Å and 5 Cs (1 at 3.60 and 4 at 3.73 Å)", "Br3": "2 Pd at 2.64 Å (179° apart) and 4 Cs (2 at 3.61 and 2 at 3.69 Å)"}, "lowest_mixture_of_other_formulas": [{"formula": "CsPdBr3", "space_group": "Pm-3m", "share_of_atoms": 0.833, "formation_energy_eV_per_atom": -1.116, "structure_is_from": "the Materials Project"}, {"formula": "CsBr", "space_group": "Pm-3m", "share_of_atoms": 0.167, "formation_energy_eV_per_atom": -2.06, "structure_is_from": "the Materials Project"}], "energy_above_that_mixture_meV_per_atom": 2}, "structure": {"cell": {"a": 5.271, "c": 27.795}, "sites": [["Cs", "2a", 0, 0, 0], ["Cs", "4e", 0, 0, 0.182], ["Pd", "4e", 0, 0, 0.4058], ["Br", "2b", 0, 0, 0.5], ["Br", "4e", 0, 0, 0.3114], ["Br", "8g", 0, 0.5, 0.0931]], "relaxed_in": "r²SCAN+rVV10", "before_relaxation": {"source": "a calculated one from the Alexandria database", "space_group": "I4/mmm", "cell": {"a": 5.37, "c": 28.312}, "sites": [["Cs", "2a", 0, 0, 0], ["Cs", "4e", 0, 0, 0.1812], ["Pd", "4e", 0, 0, 0.4069], ["Br", "2b", 0, 0, 0.5], ["Br", "4e", 0, 0, 0.3138], ["Br", "8g", 0, 0.5, 0.093]]}}, "notes_on_the_results": {"notes": ["Through its 6 Br, Pd shares corners with 5 Pd (Pd–Br–Pd 179 to 180°). That count leaves out Cs."], "on_the_method": {"known_error": "On compounds with a large volume per atom in our tests, it missed measured formation enthalpies by 0.06 eV per atom and volumes by 1.7% on average. Its competing phases and elements may have used any of our builds. Put on one zero, their energies agreed within 0.13 meV per atom in nine of ten, but about one magnetic run in fifty ended in another state."}}, "run_times": {"relaxation_and_ground_state": ["The learned potential PET-MAD, first guess at the structure, which DFT may not use (12 atoms): 12 s on 4 vCPUs (Intel Xeon).", "r²SCAN+rVV10 single point, 7 runs (12 atoms): from 11 s (64 k-points, light settings) to 29 s (25 k-points, spin-polarised) on 4 vCPUs (Intel Xeon), summing to 2.4 min.", "r²SCAN+rVV10 single point, 8 runs: from 7 s (12 atoms, 256 k-points) to 36 s (24 atoms, 75 k-points, spin-polarised) on 16 vCPUs (Intel Xeon), summing to 2.4 min.", "r²SCAN+rVV10 relaxation, 6 runs (spin-polarised): from 16 s to 26 s (both of those: 12 atoms, 100 k-points, 4 steps) on 16 vCPUs (Intel Xeon), summing to 2.2 min.", "r²SCAN+rVV10 single point with band energies, 6 runs (24 atoms, 75 k-points, spin-polarised): from 40 s (bands at 21 k-points) to 2.0 min (bands at 83 k-points) on 16 vCPUs (Intel Xeon), summing to 7.0 min.", "Together these used 3.3 vCPU-hours."]}}